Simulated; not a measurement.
{"formula": "MoPt3", "space_group": "Pmmn", "property": "Bader charges", "method": {"name": "r²SCAN, with Bader's analysis of the density", "program": "our DFT code", "known_error": "In our tests on over 100 crystals, our DFT code's and VASP's mean charges of an element differed by 0.01 e in the median, and by about 0.3 e at most, in perchlorates, where our DFT code's match a calculation with all the electrons."}, "notes": ["A Bader charge is not an oxidation state: in a salt it's usually smaller, and in an alloy it also counts how the atoms share the space.", "Our own script averages the atoms' charges, and gives any maximum of the density on a bond between two like atoms of a non-metal or metalloid to those atoms.", "Electrons between the atoms, as in an electride, count as an atom's unless the density has a maximum there.", "The values leave out spin–orbit coupling."], "caution": "The crystal's structure or ground state is in some doubt; see the notes after the results.", "values": {"mean_charges_e": {"Mo": 1.29, "Pt": -0.43}, "mean_basin_volumes_Å3": {"Mo": 12.2, "Pt": 16.2}}, "structure": {"origin_choice": 2, "cell": {"a": 4.566, "b": 5.484, "c": 4.854}, "sites": [["Mo", "2a", 0.25, 0.25, 0.1617], ["Pt", "2b", 0.25, 0.75, 0.1482], ["Pt", "4e", 0.25, 0.5006, 0.662]], "relaxed_in": "r²SCAN", "starting_structure": "a calculated one from the Alexandria database"}, "ground_state": {"method": "r²SCAN", "program": "our DFT code", "energy_above_hull_meV_per_atom": 18, "magnetic_order": "none"}, "notes_on_the_results": {"notes": ["The remaining notes are on the crystal's structure and ground state.", "Learned potentials relaxed some other structures of this formula and put them higher, and DFT didn't calculate them, so one may still be lower."]}, "run_times": {"this_property": ["Our DFT code, r²SCAN single point with Bader charges (8 atoms, 756 k-points): 32 s on 4 vCPUs (AMD EPYC)."]}}